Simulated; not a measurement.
{"formula": "Zr2CuAg", "space_group": "P4mm", "property": "orbital make-up of the electronic states", "method": {"name": "r²SCAN, with Löwdin's projections of the states", "program": "our DFT code", "known_error": "In our tests on 61 crystals, our DFT code and VASP agreed within 0.05 eV on a centre and 1 point on a share nine times in ten, but another choice of orbitals often changes a share by 10 to 60% of itself, and typically moves a centre by 0.1 eV, or by 0.3 for an early metal's d and 0.7 for a metal's p."}, "notes": ["Our DFT code projects the states on free atoms' orbitals, made orthogonal by Löwdin's method, and our own script averages over energy, so counts and shares are approximate.", "A shell's centre is the mean energy of the middle 80% of its filled states, over all its element's atoms, and its marks are the means around their 10% and 90% points. Its count includes its share of the bonds, so a formally empty shell has one too.", "Energies are from the Fermi level, and states are counted down to −12 eV, or −17 for Zr 4d. A shell may have gaps between its marks, so its centre is a mean and needn't be a level. Weight in a distant band can pull a mark far out, and the centre too.", "Densities of states are of both spins, and are converged to about 5%, except beside narrow peaks and in dips. Those at the Fermi level are averaged over about 0.1 eV, so beside a steep edge they take in its tail.", "The rest of the states lies in shells that aren't named, such as most elements' outer s, or in no orbital, as between the atoms. Most metals' empty p shells aren't projected on, so their neighbours' counts and shares take in part of that weight."], "values": {"filled_shells": {"Zr 4d": {"electrons_per_atom": 3.1, "centre_eV": -1.66, "lower_mark_eV": -4.3, "upper_mark_eV": -0.4}, "Cu 3d": {"electrons_per_atom": 9.7, "centre_eV": -3.23, "lower_mark_eV": -4.0, "upper_mark_eV": -2.6}, "Ag 4d": {"electrons_per_atom": 9.7, "centre_eV": -5.59, "lower_mark_eV": -6.1, "upper_mark_eV": -4.3}}, "states_at_the_fermi_level_per_eV_per_atom": 0.56, "mean_states_per_eV_per_atom_in_ranges_from_the_fermi_level": {"−1.5 to 0 eV": 0.78, "−0.3 to 0 eV": 0.56, "0 to 0.3 eV": 0.55, "0 to 1.5 eV": 0.78}, "shares_at_the_fermi_level_percent": {"Zr 4d": 65, "Cu 3d": 3, "Ag 4d": 2, "the rest": 30}, "states_at_the_fermi_level_per_eV_per_atom_of_its_element": {"Zr 4d": 0.73, "Cu 3d": 0.059, "Ag 4d": 0.036}}, "structure": {"cell": {"a": 3.384, "c": 6.525}, "sites": [["Zr", "1a", 0, 0, 0], ["Zr", "1b", 0.5, 0.5, 0.3023], ["Cu", "1a", 0, 0, 0.5303], ["Ag", "1b", 0.5, 0.5, 0.7427]], "relaxed_in": "r²SCAN", "starting_structure": "a calculated one from the Alexandria database"}, "ground_state": {"method": "r²SCAN", "program": "our DFT code", "energy_above_hull_meV_per_atom": 38, "magnetic_order": "none"}, "notes_on_the_results": {"notes": ["Within 1.5 eV of the Fermi level the density of states, per eV and atom and averaged over about 0.1 eV, is highest (1.59) at +1.40 eV. Within 1.5 eV of the Fermi level it is lowest (0.36) at +0.70 eV."]}, "run_times": {"this_property": ["Our DFT code, r²SCAN single point with density of states (4 atoms, 726 k-points, 3,610-point k-mesh for the density of states): 35 s on 4 vCPUs (AMD EPYC)."]}}